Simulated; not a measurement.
{"formula": "CaZnSi2O6", "space_group": "C2/c", "property": "band gap", "method": {"name": "HSE06, without phonons or spin–orbit coupling, but for the values that name the coupling", "program": "dft"}, "notes": ["HSE06's band edges were sought on its k-mesh, at points where the ground state's bands lie at or near their edges, and where its own levels pointed to a narrower gap. So a place that symmetry doesn't fix is usually taken from those bands, and is only rough.", "Coordinates of k are in the reciprocal axes of the conventional cell."], "values": {"band_gap_eV": 6.18, "gap_type": "indirect", "valence_top_at": "near k = (0, 0.59, 0.02)", "conduction_bottom_at": "Γ", "least_direct_gap_eV": 6.35, "least_direct_gap_at": "Γ", "band_gap_with_spin_orbit_eV": 6.18}, "structure": {"cell": {"a": 9.815, "b": 8.949, "c": 5.257, "beta": 105.94}, "sites": [["Ca", "4e", 0, 0.201, 0.25], ["Zn", "4e", 0, 0.5943, 0.25], ["Si", "8f", 0.2135, 0.0927, 0.7698], ["O", "8f", 0.1164, 0.4111, 0.1441], ["O", "8f", 0.1396, 0.2492, 0.6777], ["O", "8f", 0.1499, 0.0185, 0.0048]], "relaxed_in": "r²SCAN", "starting_structure": "a measured one from the Crystallography Open Database"}, "ground_state": {"method": "r²SCAN", "program": "dft", "energy_above_hull_meV_per_atom": 10, "band_gap_eV": 4.98, "magnetic_order": "none"}, "notes_on_the_results": {"notes": ["Spin–orbit coupling doesn't change the gap in r²SCAN on this structure, and so is taken not to change HSE06's."], "on_the_method": {"known_error": "In our tests on 19 crystals other than halides to which it gave over 6 eV, HSE06 missed the measured gap, mostly an edge of absorption, by 0.65 eV on average, and was usually too narrow."}}, "run_times": {"this_property": ["HSE06 single point with band energies (20 atoms, 30 k-points, bands at 2 k-points): 36 s on 16 vCPUs (AMD EPYC).", "r²SCAN+SOC single point with band energies (20 atoms, 45 k-points, with a search for the band edges): 2.6 min on 16 vCPUs (AMD EPYC).", "Together these used 52 vCPU-minutes.", "Of these, the runs added for a study of the band edges with spin–orbit coupling used 42 vCPU-minutes."]}}